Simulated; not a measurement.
{"formula": "Rb2RhO4", "space_group": "C2/m", "property": "Bader charges", "method": {"name": "r²SCAN, with Bader's analysis of the density", "program": "our DFT code", "known_error": "In our tests on over 100 crystals, our DFT code's and VASP's mean charges of an element differed by 0.01 e in the median, and by about 0.3 e at most, in perchlorates, where our DFT code's match a calculation with all the electrons."}, "notes": ["A Bader charge is not an oxidation state: in a salt it's usually smaller, and in an alloy it also counts how the atoms share the space.", "Our own script averages the atoms' charges, and gives any maximum of the density on a bond between two like atoms of a non-metal or metalloid to those atoms.", "The remaining notes are on the crystal's structure and ground state.", "r²SCAN can choose the wrong magnetic order, or give one to a crystal that really has none."], "caution": "The crystal's structure or ground state is in some doubt; see the notes after the results.", "structure": {"cell": {"a": 13.025, "b": 6.136, "c": 7.852, "beta": 116.82}, "sites": [["Rb", "4i", 0.0197, 0, 0.2423], ["Rb", "4i", 0.3456, 0, 0.2453], ["Rh", "4i", 0.3217, 0, 0.774], ["O", "4i", 0.1682, 0, 0.6468], ["O", "4i", 0.4065, 0, 0.6487], ["O", "8j", 0.1432, 0.258, 0.0829]], "relaxed_in": "r²SCAN", "starting_structure": "a calculated one from the Alexandria database"}, "values": {"mean_charges_e": {"Rb": 0.88, "Rh": 1.79, "O": -0.89}, "mean_basin_volumes_Å3": {"Rb": 25.8, "Rh": 14.2, "O": 18.4}}, "ground_state": {"method": "r²SCAN", "program": "our DFT code", "energy_above_hull_meV_per_atom": 94, "magnetic_order": "antiferromagnetic"}, "notes_on_the_results": {"notes": ["The remaining notes are on the crystal's structure and ground state.", "Without a U, the gap in r²SCAN of a compound with moments on an open d shell can be several times too narrow.", "The ground state leaves out spin–orbit coupling, which is strong on Rh, and can change or remove the moments, and with them the order and any gap."]}, "run_times": {"this_property": ["Our DFT code, r²SCAN single point with Bader charges (28 atoms, 90 k-points, spin-polarised): 2.0 min on 16 vCPUs (Intel Xeon)."]}}